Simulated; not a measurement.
{"formula": "Ba2NiAuAs2", "space_group": "P-6m2", "property": "optical response and colour of a metal", "method": {"name": "r²SCAN+rVV10", "program": "dft", "known_error": "In our tests on 21 metals, its reflectance near 633 nm missed the measured one by 4 percentage points in the median, but by 19 to 28 in copper, TiN and AuAl₂, and in an earlier test by 38 in VN."}, "notes": ["The spectrum is that of independent particles, without local fields or spin–orbit coupling. The free electrons' damping isn't calculated, but taken as 0.1 eV. The transitions between bands are smeared by 0.1 eV, and their lifetimes, which would smooth peaks and dips, are left out.", "A reflectance is a flat surface's at normal incidence, and the colour is that of its mirror reflection in daylight. They and ε are means over polarisations. The film is free-standing and has that mean ε, and the sunlight is AM1.5G. The sphere is far smaller than the wavelength, and a value for a range is a mean over photon energy. The dip is the lowest clear local minimum from 390 to 750 nm, and its place is only rough.", "The lowest plasmon is taken as the first energy at which ε₁ rises through zero with an ε₂ under 2, or under 5 if that zero is sharp. The strongest peak of energy loss can lie far higher. Over 8 eV ε₁ often grazes zero, so the plasmon can be many eV wide, and another zero could have counted. Its energy hasn't been tested against measurement."], "values": {"unscreened_plasma_energy_of_free_electrons_eV": 3.01, "least_unscreened_plasma_energy_over_polarisations_eV": 0.23, "polarisation_of_plasmon_and_onset": "across c", "lowest_plasmon_eV": 11.35, "interband_onset_eV": null, "reflectance_percent": {"450 nm": 30, "550 nm": 36, "633 nm": 41, "650 nm": 42}, "permittivity_at_633_nm": {"ε1": 2.8, "ε2": 8.3}, "dip_in_reflectance": {"wavelength_nm": 410, "reflectance_percent": 28}, "interband_ε2": {"0.5 eV": 11, "0.75 eV": 16, "1 eV": 9.9, "1.25 eV": 9.6, "1.5 eV": 11, "2 eV": 7.8, "3 eV": 6.0, "5 eV": 6.9}, "colour_CIELAB": {"L*": 66, "a*": 1, "b*": 8, "C*": 8}, "sunlight_absorbed_by_an_opaque_piece_percent": 60, "daylight_through_a_10_nm_film_percent": 46, "width_of_hyperbolic_range_eV": 0.16, "absorption_of_a_small_sphere_in_water_um2_per_um3": {"400 to 700 nm": 19, "700 to 1350 nm": 7.4}, "mean_interband_ε2_from_800_to_2500_nm": 12}, "structure": {"cell": {"a": 4.342, "c": 9.388}, "sites": [["Ba", "2g", 0, 0, 0.2383], ["Ni", "1c", "1/3", "2/3", 0], ["Au", "1f", "2/3", "1/3", 0.5], ["As", "1d", "1/3", "2/3", 0.5], ["As", "1e", "2/3", "1/3", 0]], "relaxed_in": "r²SCAN+rVV10", "starting_structure": "a calculated one from the Open Quantum Materials Database"}, "ground_state": {"method": "r²SCAN+rVV10", "program": "dft", "energy_above_hull_meV_per_atom": 79, "magnetic_order": "none"}, "notes_on_the_results": {"notes": ["The free electrons' plasma energy is 3.01 eV (3.7 across c and 0.2 along c). The plasmon is given for light polarised across c, where the crystal conducts best. That polarisation's ε₁ first rises through zero at 1.32 eV, but with an ε₂ of 9.9 that is too damped to count as a plasmon. The lowest zero that is sharp, or has little loss, is the plasmon at 11.35 eV.", "Up to 8 eV, the mean ε₂ of the transitions between bands has local peaks of 26 at 0.6 eV, 11 at 1.6 eV, 7.9 at 3.6 eV and 8.5 at 5.5 eV. For light polarised across c, the ε₂ of the transitions between bands is already over 1 at 0.3 eV, the lowest energy that is looked at, so no onset is given. A clear window, in which it stays under 1 just above the plasmon, is looked for only where the plasmon lies under 5 eV.", "At 633 nm, by axis, ε is −1.4 + 9.1i across c and 11 + 6.7i along c. Depending on the polarisation, it reflects 44% across c and 34% along c, a contrast of 10 points.", "Between 0.5 and 5 eV, a small sphere of it in water absorbs with its most prominent peak at 1.32 eV, where its cross-section for each volume is 9.6 μm² per μm³ and ε is 0.08 + 9.8i for the polarisation that absorbs most. By 5 eV that cross-section has risen further, to 42. The sphere's plasmon needs ε₁ near −3.5 and a small ε₂.", "From 0.3 eV, the lowest energy that is looked at, to 0.46 eV the crystal is hyperbolic: ε₁ is negative for one polarisation and positive for another, and in both larger in size than ε₂. The loss matters least at 0.34 eV, where ε is −79 + 38i across c and 11 + 1.4i along c. Its upper end is set by the negative ε₁, and just beyond it ε is −21 + 24i across c."]}, "run_times": {"this_property": ["r²SCAN+rVV10 single point with independent-particle optics (6 atoms, 500 k-points, 102 bands, k·p interpolation between the k-points): 70 s on 4 vCPUs (AMD EPYC)."]}}